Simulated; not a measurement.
{"formula": "Ba3Bi2Se6", "space_group": "C2/m", "property": "spin–orbit splittings at the band edges", "method": {"name": "r²SCAN with spin–orbit coupling", "program": "dft", "known_error": "In our tests on 11 semiconductors with no atom heavier than tellurium, r²SCAN's split-off energies were typically 5% under the measured ones (in Carrier and Wei, arXiv:cond-mat/0403409), while its gaps are usually too narrow, and its spin splittings have had only one test against measurement (Sakano et al., arXiv:1205.3005)."}, "notes": ["The bands, and so the gap, were made self-consistent with spin–orbit coupling, with no atom moved.", "The crystal has an inversion, which with time reversal keeps every level twofold, so no band's spins are split.", "Coordinates of k are in the reciprocal axes of the conventional cell.", "The remaining notes are on the crystal's structure and ground state.", "The ground state's band edges weren't searched for again with spin–orbit coupling, so its gap with that may be too wide. The ground state's two gaps alone don't show whether spin–orbit coupling has inverted the bands.", "Without spin–orbit coupling, the gap in r²SCAN+rVV10 of a compound of Pb, Bi or Po can be far wider than the real one, as it is in PbTe and Bi₂Te₃.", "With spin–orbit coupling a gap in r²SCAN+rVV10 is usually too narrow, unless the bands are inverted, so it needn't be nearer the real one than the gap without."], "caution": "Some of these results are doubtful; see the notes after them.", "structure": {"cell": {"a": 14.861, "b": 4.388, "c": 22.179, "beta": 92.66}, "sites": [["Ba", "4i", 0.0943, 0, 0.3674], ["Ba", "4i", 0.1573, 0, 0.7623], ["Ba", "4i", 0.3656, 0, 0.0455], ["Bi", "4i", 0.1001, 0, 0.1372], ["Bi", "4i", 0.3663, 0, 0.4498], ["Se", "2a", 0, 0, 0], ["Se", "2c", 0, 0, 0.5], ["Se", "4i", 0.1896, 0, 0.2462], ["Se", "4i", 0.256, 0, 0.5797], ["Se", "4i", 0.275, 0, 0.9042], ["Se", "4i", 0.4383, 0, 0.34], ["Se", "4i", 0.4789, 0, 0.1719]], "relaxed_in": "r²SCAN+rVV10", "starting_structure": "a calculated one from the Open Quantum Materials Database"}, "values": {"r²SCAN_gap_without_the_coupling_eV": 0.95, "r²SCAN_gap_with_the_coupling_eV": 0.62, "valence_top_at": "near k = (0, 0.14, 0)", "conduction_bottom_at": "zone-boundary point k = (1, 0, 0)", "valence_spin_splitting_meV": 0, "valence_spin_splitting_coefficient_α_eV_Å": 0, "conduction_spin_splitting_meV": 0, "conduction_spin_splitting_coefficient_α_eV_Å": 0}, "ground_state": {"method": "r²SCAN+rVV10", "program": "dft", "energy_above_hull_meV_per_atom": 50, "magnetic_order": "none"}, "notes_on_the_results": {"notes": ["In so narrow a gap the coupling may have inverted the bands, which this calculation doesn't check.", "Without the coupling, neither edge is a threefold level that lies clear of the other bands, so no split-off energy is given."]}, "run_times": {"this_property": ["r²SCAN single point, 2 runs (22 atoms): 29 s (20 k-points) and 39 s (54 k-points) on 4 vCPUs (Intel Xeon).", "r²SCAN single point with band energies (22 atoms, 40 k-points, bands at 55 k-points): 36 s on 16 vCPUs (AMD EPYC).", "r²SCAN single point with band energies (22 atoms, 40 k-points, bands at 36 k-points): 58 s on 4 vCPUs (Intel Xeon 6975P-C).", "r²SCAN+SOC single point with band energies (22 atoms, 24 k-points, with a search for the band edges over many further k-points): 44 s on 16 vCPUs (AMD EPYC).", "Together these used 30 vCPU-minutes."]}}